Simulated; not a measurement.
{"formula": "Y3Ni2Sn3", "space_group": "Cmcm", "property": "electric field gradients and quadrupole couplings", "method": {"name": "r²SCAN", "program": "our DFT code", "known_error": "In our tests on 74 crystals, 83 quadrupole couplings of various elements lay typically 10% from the measured ones, and within 25% four times in five, though small ones can be far off."}, "notes": ["The gradients are for atoms at rest. Vzz is the tensor's principal value of largest size. A coupling is the size of eQVzz/h, for the isotope's tabulated quadrupole moment Q (Stone, IAEA, INDC(NDS)-0833, 2021). A site's number counts its element's sites in the structure's order.", "Spin–orbit coupling is left out, which can move the gradients at and beside Sn. In our tests it moved some heavy elements' by next to nothing, and Bi's in Bi₂Se₃ by over half.", "The gradient at Ni is less sure than the known error says. In our repeats of gradients over 0.3 × 10²¹ V/m² that passed our other checks, our DFT code's and VASP's sizes differed by over a quarter at 17 of 48 sites of Ni and 12 of 44 of Ir, against 4% of all others."], "caution": "Some of these results are doubtful; see the notes after them.", "structure": {"cell": {"a": 4.416, "b": 10.758, "c": 14.88}, "sites": [["Y", "4c", 0, 0.1416, 0.25], ["Y", "8f", 0, 0.42, 0.11], ["Ni", "8f", 0, 0.2952, 0.605], ["Sn", "4c", 0, 0.8445, 0.25], ["Sn", "8f", 0, 0.1328, 0.0373]], "relaxed_in": "r²SCAN", "starting_structure": "a calculated one from the Alexandria database"}, "values": {"sites": {"Y1": {"Vzz_1e21_V_per_m2": -2.68, "asymmetry": 0.44}, "Y2": {"Vzz_1e21_V_per_m2": -2.7, "asymmetry": 0.74}, "Ni": {"Vzz_1e21_V_per_m2": 2.14, "asymmetry": 0.93, "Vzz_axis": "at 85° to its shortest bond (to Sn)", "isotope": "61Ni", "quadrupole_coupling_size_MHz": 8.39, "highest_NQR_line_MHz": 4.77}, "Sn1": {"Vzz_1e21_V_per_m2": 5.22, "asymmetry": 0.43}, "Sn2": {"Vzz_1e21_V_per_m2": 18.6, "asymmetry": 0.09}}}, "ground_state": {"method": "r²SCAN", "program": "our DFT code", "energy_above_hull_meV_per_atom": 2, "magnetic_order": "none"}, "notes_on_the_results": {"notes": ["By Löwdin's projections, Ni's d orbitals hold 8.91 electrons, and dxy + dx²−y² − (dxz + dyz)/2 − dz² is +0.02, with z along the axis of Vzz. These counts move charge from anions to cations, so they compare only between sites with like neighbours, and to about 0.03 electron. A positive imbalance makes Vzz more positive, but uneven p orbitals, which aren't counted, often outweigh it.", "At Y1, Y2, Sn1 and Sn2, a coarser mesh of k-points may change the gradient by up to a quarter, or by 0.04 × 10²¹ V/m² where it is small.", "Where the asymmetry is near 1, Vzz's sign and axis say little."]}, "run_times": {"this_property": ["Our DFT code, r²SCAN single point with electric field gradients, 2 runs (16 atoms): 17 s (288 k-points) and 28 s (576 k-points) on 16 vCPUs (AMD EPYC).", "Our DFT code, r²SCAN single point (16 atoms, 288 k-points): 24 s on 16 vCPUs (AMD EPYC).", "Together these used 18 vCPU-minutes."]}}